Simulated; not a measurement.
{"formula": "Y4C7", "space_group": "P2_1/c", "property": "vacancy", "of": {"defect": "Y vacancy", "site": ["Y", "4e", 0.0542, 0.1632, 0.1605], "charge": 0}, "method": {"name": "r²SCAN supercell, relaxed in a fixed cell", "program": "dft", "known_error": "In 25 pure metals the vacancy's energy was 0.3 eV from the measured one on average and up to 1.1 eV off; no alloy or metallic compound was checked, and of magnetic compounds only two oxides, whose O vacancies were 0.3 and 0.9 eV too high."}, "notes": ["It is in a supercell of 110 atoms that repeats every 11.0 Å.", "Its cell was run without spin, so no moment was looked for. The defect shifts the Fermi level of so small a cell, so the energy can lie 0.5 eV above a lone defect's.", "In the compound the chemical potential of Y is at most its element's, and wherever it is lower, the vacancy costs less by as much.", "An element's sites are numbered in the order in which the structure lists them."], "caution": "The crystal's structure or ground state is in some doubt; see the notes after the results.", "structure": {"cell": {"a": 3.712, "b": 13.71, "c": 6.471, "beta": 104.61}, "sites": [["Y", "4e", 0.0542, 0.1632, 0.1605], ["Y", "4e", 0.3675, 0.0553, 0.7397], ["C", "2a", 0, 0, 0], ["C", "4e", 0.2667, 0.6049, 0.0495], ["C", "4e", 0.3805, 0.6964, 0.0472], ["C", "4e", 0.4674, 0.2162, 0.9237]], "relaxed_in": "r²SCAN", "starting_structure": "a calculated one from the Materials Project"}, "values": {"formation_energy_with_its_atom_put_in_its_element_eV": 4.87, "the_same_with_no_atom_moved_eV": 7.81, "element_as": "hcp Y (space group P6_3/mmc, ferromagnetic in r²SCAN, unlike the real metal; the moments lower it by about 40 meV per atom)", "change_of_net_moment_muB": null}, "ground_state": {"method": "r²SCAN", "program": "dft", "energy_above_hull_meV_per_atom": 0, "magnetic_order": "none"}, "notes_on_the_results": {"notes": ["Of the sites that DFT relaxed, the cheapest is Y1.", "Relaxing moves the nearest atoms: 9 C by between 0.85 Å inwards and 0.19 Å outwards. That counts only the distance from the site, and the whole move is up to 2.51 Å. The distances that shorten by 0.4 Å or more, to under 3.6 Å, are 1 C–C from 3.53 to 1.26 Å, 1 C–Y from 4.28 to 2.81 Å, 1 C–Y from 4.53 to 2.97 Å, 1 C–Y from 3.51 to 3.05 Å, 1 C–Y from 5.62 to 3.33 Å, 1 C–Y from 5.53 to 3.58 Å and 1 more, which may include new bonds.", "A learned potential (PET-OMat) gave DFT its first guesses. It also pushed the atoms around this vacancy to look for other minima, and the lowest that it reached in that way led DFT to the form that counts. Such a search can miss a still lower one. Also relaxed: Y2 from a pushed guess, 0.59 eV higher (its largest move is C's 2.35 Å and its shortest new contact is C–C at 1.27 Å); Y1 from its first guess, 2.13 eV higher (its largest move is C's 0.30 Å); Y2 from the undistorted crystal, 2.60 eV higher (its largest move is C's 0.40 Å and its shortest new contact is C–Y at 3.13 Å).", "The remaining notes are on the crystal's structure and ground state.", "The ground state's bands, in r²SCAN, touch or overlap only slightly, and that functional can close a real gap."]}, "run_times": {"this_property": ["The learned potential PET-OMat, relaxations of a supercell with a vacancy (109 atoms, 2 defect positions): 4.1 min on 16 vCPUs (AMD EPYC).", "r²SCAN relaxation in a fixed cell, 5 runs (12 k-points): from 80 s (109 atoms, 7 steps) to 1.8 min (110 atoms, 7 steps) on 16 vCPUs (AMD EPYC), summing to 7.7 min.", "r²SCAN single point, 5 runs: from 10 s (22 atoms, 60 k-points) to 11 min (109 atoms, 120 k-points) on 16 vCPUs (AMD EPYC), summing to 14 min.", "Together these used 6.9 vCPU-hours.", "Its runs, timed or not, include those on the perfect crystal, but not any shared ones behind its element's energy."]}}